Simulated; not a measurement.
{"formula": "C12H8N4O9", "space_group": "P-1", "property": "orbital make-up of the electronic states", "method": {"name": "r²SCAN+rVV10, with Löwdin's projections of the states", "program": "our DFT code", "known_error": "In our tests on 61 crystals, our DFT code and VASP agreed within 0.05 eV on a centre and 1 point on a share nine times in ten, but another choice of orbitals often changes a share by 10 to 60% of itself, and typically moves a centre by 0.1 eV, or by 0.3 for an early metal's d and 0.7 for a metal's p."}, "notes": ["Our DFT code projects the states on free atoms' orbitals, made orthogonal by Löwdin's method, and our own script averages over energy, so counts and shares are approximate.", "A shell's centre is the mean energy of the middle 80% of its filled states, over all its element's atoms, and its marks are the means around their 10% and 90% points. Its count includes its share of the bonds, so a formally empty shell has one too.", "Energies are from the valence-band top, and states are counted down to −12 eV. A shell may have gaps between its marks, so its centre is a mean and needn't be a level. Weight in a distant band can pull a mark far out, and the centre too.", "The shares of the highest filled and the lowest empty state are means over any states that are degenerate with them. Those within 0.3 eV can differ, since a flatter band nearby can outweigh that state.", "The rest of the states lies in shells that aren't named, such as most elements' outer s, or in no orbital, as between the atoms.", "The remaining notes are on the crystal's structure and ground state.", "In a crystal of molecules, the gap in r²SCAN+rVV10 was typically 35 to 45% narrower than by G₀W₀ in our tests."], "caution": "Some of these results are doubtful; see the notes after them.", "values": {"filled_shells": {"C 2p": {"electrons_per_atom": 2.5, "centre_eV": -5.26, "lower_mark_eV": -9.6, "upper_mark_eV": -1.4}, "H 1s": {"electrons_per_atom": 0.6, "centre_eV": -6.49, "lower_mark_eV": -10.5, "upper_mark_eV": -3.9}, "O 2p": {"electrons_per_atom": 4.5, "centre_eV": -3.46, "lower_mark_eV": -8.1, "upper_mark_eV": -0.9}, "N 2p": {"electrons_per_atom": 2.2, "centre_eV": -7.39, "lower_mark_eV": -9.6, "upper_mark_eV": -4.5}}, "shares_within_0.3_eV_of_the_valence_band_top_percent": {"C 2p": 53, "O 2p": 45, "N 2p": 1, "the rest": 1}, "shares_within_0.3_eV_of_the_conduction_band_bottom_percent": {"O 2p": 42, "C 2p": 28, "N 2p": 27, "the rest": 3}, "shares_of_the_highest_filled_state_percent": {"C 2p": 53, "O 2p": 45, "N 2p": 1, "the rest": 1}, "shares_of_the_lowest_empty_state_percent": {"O 2p": 40, "C 2p": 33, "N 2p": 24, "the rest": 3}}, "structure": {"cell": {"a": 7.971, "b": 7.584, "c": 11.621, "alpha": 91.21, "beta": 93.22, "gamma": 112.35}, "sites": [["C", "2i", 0.0334, 0.2633, 0.0218], ["C", "2i", 0.1029, 0.2062, 0.9275], ["C", "2i", 0.1345, 0.3071, 0.1263], ["C", "2i", 0.1503, 0.788, 0.4576], ["C", "2i", 0.2095, 0.9811, 0.487], ["C", "2i", 0.2193, 0.6761, 0.5209], ["C", "2i", 0.2763, 0.2026, 0.9348], ["C", "2i", 0.312, 0.2973, 0.1441], ["C", "2i", 0.3389, 0.0585, 0.5793], ["C", "2i", 0.3728, 0.2428, 0.0397], ["C", "2i", 0.4018, 0.2648, 0.6135], ["C", "2i", 0.4073, 0.9418, 0.6391], ["H", "2i", 0.0995, 0.7283, 0.9865], ["H", "2i", 0.0517, 0.7239, 0.3859], ["H", "2i", 0.1595, 1.0734, 0.438], ["H", "2i", 0.1826, 0.5255, 0.5028], ["H", "2i", 0.3327, 0.1643, 0.8604], ["H", "2i", 0.3964, 0.6714, 0.6549], ["H", "2i", 0.4283, 0.5375, 0.2874], ["H", "2i", 0.5101, -0.0087, 0.71], ["O", "2i", 0.0531, 0.5547, 0.803], ["O", "2i", 0.0636, 0.0969, 0.7388], ["O", "2i", 0.1015, 0.3457, 0.3201], ["O", "2i", 0.1638, 0.8669, 0.1843], ["O", "2i", 0.3293, 0.3666, 0.5725], ["O", "2i", 0.3521, 0.6919, 0.0356], ["O", "2i", 0.406, 0.8518, 0.8802], ["O", "2i", 0.4119, 0.3448, 0.2366], ["O", "2i", 0.5407, 0.3219, 0.6907], ["N", "2i", 0.0064, 0.8575, 0.1793], ["N", "2i", 0.0561, 0.3705, 0.2208], ["N", "2i", 0.3445, 0.7554, 0.6087], ["N", "2i", 0.4489, 0.7666, 0.9578]], "relaxed_in": "r²SCAN+rVV10", "starting_structure": "a measured one from the Crystallography Open Database"}, "ground_state": {"method": "r²SCAN+rVV10", "program": "our DFT code", "energy_above_hull_meV_per_atom": 484, "magnetic_order": "none"}, "notes_on_the_results": {"notes": ["What a shell has below the lowest energy that is counted, as in the 2s bands of N, O and F, is left out, so its count can be short. That limit may run through a band here, so the marks and centres of H 1s may depend on it.", "The remaining notes are on the crystal's structure and ground state.", "The crystal's relaxation moved far from the starting structure.", "Its volume ends 9% smaller and its cell's b ends 6% shorter than in the measured structure from which it began. The calculation leaves out thermal and zero-point expansion."]}, "run_times": {"this_property": ["Our DFT code, r²SCAN+rVV10 single point with density of states (66 atoms, 48 k-points, 320-point k-mesh for the density of states): 5.2 min on 16 vCPUs (Intel Xeon)."]}}